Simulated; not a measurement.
{"series": "Wet etching by peracetic acid, as an oxidant, with 3 further water molecules: Si–CH₃, with OH or F on the centre", "what_changes": "the number of F groups on the centre", "about": "These values are gathered from the members' own records, and the series may have further members that aren't given here. A pair of members is compared in the methods that have both. The methods disagree on it if two put it in opposite orders, each by more than any stated margin, and it's otherwise too close to tell if one is within that margin. Signs are counted likewise. A percentage is null where the mean size is within the margin. Agreement between methods doesn't show that they're right.", "quantities": [{"quantity": "the free-energy barrier at 25 °C, in kJ/mol, as the largest rise from the separate reactants, their complex or an intermediate", "methods_and_checks": ["Each cluster is a free molecule, whose name gives the bond that breaks after a dash, or as atoms 1 and 2 of its SMILES, and one step's rate isn't a film's etch rate. The functionals' values are def2-TZVPD single points by PySCF 2.15.1, in SMD water unless another continuum is named, on B3LYP-D4's structures, which a learned potential proposed, and with B3LYP-D4's vibrations. Any CCSD(T) is Psi4 1.11's DLPNO, with MP2's correction to the basis limit and ωB97M-V's solvation. The separate reactants are the cluster alone, and the etchant with its waters, each at 1 mol/L but for water, which is pure. Every method's barrier is along the path whose top is the lowest found by ωB97M-V, though it may start from a minimum beside that path, and every method's highest free energy is on that same path, which needn't be the lowest by the other methods. These calculations missed their check against measurements. ωB97M-V's barriers are 13 kJ/mol (17%) off on average for molecules in water, and order 49 of 53 clearly different pairs rightly, but its differences are about as far off as the measured ones are large. Against films' etch rates it's 27 kJ/mol (30%) off for Si, Ge and their compounds, and 44 (54%) too low for metals' oxides. It orders only 24 of 35 clear pairs of films rightly, and wrongly makes nitride faster than silica in dilute HF, and Ge slower than Si in H₂O₂.", "In our oxidations by peroxides, ωB97M-V is on average 14 kJ/mol (about 12% of the barrier) above CCSD(T) at 100 highest saddles whose O–O is over 1.7 Å, by up to 49, but on average level with it at 292 shorter ones. So a barrier with a long O–O is probably too high, and its choice between two mechanisms with unlike O–O lengths is unreliable.", "The products' complex is the lowest oxidised form that was found, which may lie further steps beyond the last saddle."], "members": [{"member": "Si(OH)₃–CH₃", "note": "Oxidation in several steps. Its record lists a doubt.", "ωB97M-V": 160.8, "PBE0-D3(BJ)": 136.6, "r²SCAN-D4": 97.0, "LC-ωPBE-D3(BJ)": 180.7, "ωB97M-V in C-PCM": 171.7}, {"member": "Si(OH)₂F–CH₃", "note": "Oxidation in several steps. Its record lists a doubt.", "ωB97M-V": 152.1, "PBE0-D3(BJ)": 125.3, "r²SCAN-D4": 85.0, "LC-ωPBE-D3(BJ)": 175.4, "ωB97M-V in C-PCM": 160.0}, {"member": "Si(OH)F₂–CH₃", "note": "Oxidation in several steps.", "ωB97M-V": 134.3, "PBE0-D3(BJ)": 120.8, "r²SCAN-D4": 85.5, "LC-ωPBE-D3(BJ)": 156.6, "ωB97M-V in C-PCM": 136.8}, {"member": "SiF₃–CH₃", "note": "Oxidation in several steps.", "ωB97M-V": 138.8, "PBE0-D3(BJ)": 122.3, "LC-ωPBE-D3(BJ)": 158.2, "ωB97M-V in C-PCM": 158.1}]}, {"quantity": "the path's highest free energy above the separate reactants at 25 °C, in kJ/mol", "methods_and_checks": ["Each cluster is a free molecule, whose name gives the bond that breaks after a dash, or as atoms 1 and 2 of its SMILES, and one step's rate isn't a film's etch rate. The functionals' values are def2-TZVPD single points by PySCF 2.15.1, in SMD water unless another continuum is named, on B3LYP-D4's structures, which a learned potential proposed, and with B3LYP-D4's vibrations. Any CCSD(T) is Psi4 1.11's DLPNO, with MP2's correction to the basis limit and ωB97M-V's solvation. The separate reactants are the cluster alone, and the etchant with its waters, each at 1 mol/L but for water, which is pure. Every method's barrier is along the path whose top is the lowest found by ωB97M-V, though it may start from a minimum beside that path, and every method's highest free energy is on that same path, which needn't be the lowest by the other methods. These calculations missed their check against measurements. ωB97M-V's barriers are 13 kJ/mol (17%) off on average for molecules in water, and order 49 of 53 clearly different pairs rightly, but its differences are about as far off as the measured ones are large. Against films' etch rates it's 27 kJ/mol (30%) off for Si, Ge and their compounds, and 44 (54%) too low for metals' oxides. It orders only 24 of 35 clear pairs of films rightly, and wrongly makes nitride faster than silica in dilute HF, and Ge slower than Si in H₂O₂.", "In our oxidations by peroxides, ωB97M-V is on average 14 kJ/mol (about 12% of the barrier) above CCSD(T) at 100 highest saddles whose O–O is over 1.7 Å, by up to 49, but on average level with it at 292 shorter ones. So a barrier with a long O–O is probably too high, and its choice between two mechanisms with unlike O–O lengths is unreliable.", "The products' complex is the lowest oxidised form that was found, which may lie further steps beyond the last saddle."], "members": [{"member": "Si(OH)₃–CH₃", "ωB97M-V": 160.8, "PBE0-D3(BJ)": 136.6, "r²SCAN-D4": 97.0, "LC-ωPBE-D3(BJ)": 180.7, "ωB97M-V in C-PCM": 171.7}, {"member": "Si(OH)₂F–CH₃", "ωB97M-V": 152.1, "PBE0-D3(BJ)": 125.3, "r²SCAN-D4": 85.0, "LC-ωPBE-D3(BJ)": 175.4, "ωB97M-V in C-PCM": 160.0}, {"member": "Si(OH)F₂–CH₃", "ωB97M-V": 134.3, "PBE0-D3(BJ)": 120.8, "r²SCAN-D4": 85.5, "LC-ωPBE-D3(BJ)": 156.6, "ωB97M-V in C-PCM": 136.8}, {"member": "SiF₃–CH₃", "ωB97M-V": 138.8, "PBE0-D3(BJ)": 122.3, "LC-ωPBE-D3(BJ)": 158.2, "ωB97M-V in C-PCM": 158.1}]}, {"quantity": "the free energy of the whole reaction with the neutral reagent, between separate molecules with no explicit water at 25 °C, in kJ/mol", "methods_and_checks": ["Each cluster is a free molecule, whose name gives the bond that breaks after a dash, or as atoms 1 and 2 of its SMILES, and one step's rate isn't a film's etch rate. The functionals' values are def2-TZVPD single points by PySCF 2.15.1, in SMD water unless another continuum is named, on B3LYP-D4's structures, which a learned potential proposed, and with B3LYP-D4's vibrations. Any CCSD(T) is Psi4 1.11's DLPNO, with MP2's correction to the basis limit and ωB97M-V's solvation. The separate reactants are the cluster alone, and the etchant with its waters, each at 1 mol/L but for water, which is pure.", "Against eight measured equilibria, ωB97M-V's net reactions are 28 kJ/mol (109%) too favourable for the four in which HF replaces a borate's OH, and 6 (47%) off on average for the rest."], "members": [{"member": "Si(OH)₃–CH₃", "ωB97M-V": -330.1, "PBE0-D3(BJ)": -321.0, "r²SCAN-D4": -316.9, "LC-ωPBE-D3(BJ)": -329.8, "CCSD(T)": -336.8, "ωB97M-V in C-PCM": -330.2}, {"member": "Si(OH)₂F–CH₃", "ωB97M-V": -324.0, "PBE0-D3(BJ)": -315.7, "r²SCAN-D4": -312.1, "LC-ωPBE-D3(BJ)": -323.7, "CCSD(T)": -332.1, "ωB97M-V in C-PCM": -324.2}, {"member": "Si(OH)F₂–CH₃", "ωB97M-V": -318.4, "PBE0-D3(BJ)": -309.8, "r²SCAN-D4": -306.1, "LC-ωPBE-D3(BJ)": -318.2, "CCSD(T)": -327.0, "ωB97M-V in C-PCM": -319.0}, {"member": "SiF₃–CH₃", "ωB97M-V": -309.8, "PBE0-D3(BJ)": -301.3, "r²SCAN-D4": -297.5, "LC-ωPBE-D3(BJ)": -309.5, "CCSD(T)": -319.1, "ωB97M-V in C-PCM": -311.0}], "agreement": {"margin": 4.0, "all methods": {"on_each_member's_sign": {"agree": 4, "disagree": 0}, "on_each_pair's_order": {"agree": 6, "disagree": 0}}, "PBE0-D3(BJ) against ωB97M-V": {"on_each_member's_sign": {"agree": 4, "disagree": 0}, "on_each_pair's_order": {"agree": 6, "disagree": 0}, "mean_difference": 8.62, "mean_absolute_difference_as_percent_of_the_mean_size": 2.7, "mean_absolute_difference_in_changes_between_members_as_percent_of_their_mean_size": 3.8}, "r²SCAN-D4 against ωB97M-V": {"on_each_member's_sign": {"agree": 4, "disagree": 0}, "on_each_pair's_order": {"agree": 6, "disagree": 0}, "mean_difference": 12.4, "mean_absolute_difference_as_percent_of_the_mean_size": 3.9, "mean_absolute_difference_in_changes_between_members_as_percent_of_their_mean_size": 5.9}, "LC-ωPBE-D3(BJ) against ωB97M-V": {"on_each_member's_sign": {"agree": 4, "disagree": 0}, "on_each_pair's_order": {"agree": 6, "disagree": 0}, "mean_difference": 0.275, "mean_absolute_difference_as_percent_of_the_mean_size": 0.1, "mean_absolute_difference_in_changes_between_members_as_percent_of_their_mean_size": 0.5}, "CCSD(T) against ωB97M-V": {"on_each_member's_sign": {"agree": 4, "disagree": 0}, "on_each_pair's_order": {"agree": 6, "disagree": 0}, "mean_difference": -8.18, "mean_absolute_difference_as_percent_of_the_mean_size": 2.6, "mean_absolute_difference_in_changes_between_members_as_percent_of_their_mean_size": 12.5}, "ωB97M-V in C-PCM against ωB97M-V": {"on_each_member's_sign": {"agree": 4, "disagree": 0}, "on_each_pair's_order": {"agree": 6, "disagree": 0}, "mean_difference": -0.525, "mean_absolute_difference_as_percent_of_the_mean_size": 0.2, "mean_absolute_difference_in_changes_between_members_as_percent_of_their_mean_size": 5.6}}}]}